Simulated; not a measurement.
{"fragment": "Al(N(CH3)2)3", "formula": "AlC6H18N3", "covered_by": "acac*, 3 in the cell, or 1.9 a nm²", "abbreviations": {"acac": "acetylacetonate, C5H7O2"}, "face": "RuAl(100)", "about": "Part of a network of reactions for the thermal atomic layer deposition of RuAl on itself. The slab was cut from the crystal at rev-vdW-DF2's lattice (a = 2.993 Å), and is 8.8 Å thick, with its lowest 57% of atoms held and Al outermost. In rev-vdW-DF2 it had the lowest surface energy of 8 endings of 5 low-index faces that aren't polar, each in its smallest cell, at chemical potentials midway between those of the film's equilibria with its two neighbouring solids. In rev-vdW-DF2's tests of this slab with Cl, CO and an adatom, a finer k-mesh than the energies' moved an energy of adsorption by up to 0.02 eV (0.9%), a wider cell (where the site was the same) by 0.02 eV (0.9%), and more held layers by 0.02 eV (1.2%), where the percentages are of those energies' mean size.", "method": "Plane-wave PAW DFT in our DFT code. rev-vdW-DF2 made the structures and vibrations, from starts that learned potentials proposed, and r²SCAN+rVV10, optB88-vdW and RPBE are single points on those structures. optB88-vdW is close kin to rev-vdW-DF2, so their agreement shows little. RPBE has no dispersion, so it binds large fragments too weakly, to the slab and to each other. A star marks what is adsorbed. Energies are electronic, with no zero-point energy unless they say so. PET-MAD ran with D3 dispersion. The slab is Al72Ru54, with its lowest 72 atoms held, in a cell of 1.61 nm² by 27.5 Å, with a dipole correction. Its k-mesh is 2×2 shifted for structures and 3×3 for energies, which are extrapolated from a Gaussian smearing of 0.2 eV. Each energy had a search for lower electronic states. rev-vdW-DF2's also tested for a magnet, and the other methods have spin only where it found one. In a bond or a structure the slab's atoms are marked (s) and the layer's (l), and z is from the slab's highest atom under the layer alone. Atoms count as bonded within 1.22 times the sum of their covalent radii plus 0.1 Å, and hollows of different stacking aren't told apart. Wavenumbers are with the slab held still, so by the reduced mass the stretch of a bond to one of its atoms is too low, by up to about half where that atom is much the lighter. The layer is held still too, so the stretch of a heavy atom's bond to one of its light atoms can be several times too low. The layer's copies are spectators, and whatever the equation names is added to them. Every structure has that same count, which stay whole on the slab but are arranged anew, and its energy is taken against the layer alone, as its own search arranged it, which needn't be the lowest way. What is added can squeeze the spectators into the rest of a small cell, which can cost more than on a wide face at this coverage. Only a metal atom that is added, bare or in a complex, may bond to spectators, and not if one of its ligands is their like. Any other bond to one counts as another species, and so as another step. Whether such a layer would form, or last at a process's temperature, isn't tested here.", "the_layer_alone_in_rev-vdW-DF2": {"copies_by_their_bonds": {"O to 1 Al (×2)": 3}}, "known_errors": ["Against 9 binding energies of H, O and small molecules on Ru, Rh and Ir, derived from measurements, the mean absolute error was 0.33 eV (29% of the mean size) in rev-vdW-DF2, 0.49 (43%) in r²SCAN+rVV10, 0.33 (29%) in optB88-vdW and 0.29 (25%) in RPBE. In rev-vdW-DF2, all of them were too strong. RPBE's error is mostly that of NH₃ and two alkanes, which it binds too weakly or not at all. In rev-vdW-DF2, 7 differences between them of over 0.2 eV (0.61 on average) were 25% off, and 100% had the right sign. So rev-vdW-DF2 missed our pass mark (0.2 eV and 25%, with differences under 50% off and 85% right in sign). Trends between faces are barely tested. No measured case had a halogen, a precursor or a large ligand, or was on Mo or a compound.", "In all 26 whole reactions that were checked against tabulated enthalpies (of metal halides, carbonyls and RuO₄), all four methods put the way from the gaseous precursor to the film too far uphill, by a mean 1.6 to 1.9 eV a molecule (47% to 57% of the mean size). Their spread doesn't show this error, and how it's shared among the steps is unknown.", "That check is of clean faces. Among spectators only two values were checked, water's binding among O on Ru and CO's barrier to burning among O on Rh (with 0.44 of a layer, against the measured 0.5), and the mean absolute error was 0.18 eV (20% of the mean size) in rev-vdW-DF2, 0.33 (37%) in r²SCAN+rVV10, 0.18 (21%) in optB88-vdW and 0.27 (30%) in RPBE. These are too few for a pass.", "A lower arrangement may exist. A fragment that is no step's reactant has seldom had such a start.", "Of 161 random states and tops on covered faces, a search twice as long from another seed found one lower by over 0.1 eV for 29 (18%), by 1.12 eV at most, and only a higher one for 25. It found one for 1 of the 2 that had none.", "In 14 random cases with no spin in the narrower cells, VASP's r²SCAN+rVV10 gave the saddles' heights over their two ends within 0.008 eV of this program's on average (1.0% of their mean size), and 0.04 eV at worst."], "search": "The learned potential PET-MAD relaxed 56 starts, and then 32 changes to the lowest. The starts brought the free molecule down onto the layer or into a hole in it, or took its poses from the clean face, so a lower form may lie behind a barrier. Another learned potential relaxed the lowest again. DFT relaxed 4 of the proposed structures.", "reaction": "Al(N(CH3)2)3(g) → Al(N(CH3)2)3*", "its_energy_eV": {"covered": {"rev-vdW-DF2": -2.95, "r²SCAN+rVV10": -3.07, "optB88-vdW": -3.15, "RPBE": 0.49, "range": "3.64 eV, 151% of their mean size (0.20 eV without RPBE)", "signs": "differ, but only by RPBE's"}, "clean": {"rev-vdW-DF2": -2.96, "r²SCAN+rVV10": -3.12, "optB88-vdW": -3.05, "RPBE": -1.15}}, "rise_from_the_clean_face_eV": {"rev-vdW-DF2": 0.01, "r²SCAN+rVV10": 0.04, "optB88-vdW": -0.09, "RPBE": 1.64, "range": "1.73 eV, 389% of their mean size (0.13 eV without RPBE)", "signs": "differ"}, "entrance": "PET-MAD pressed the molecule through the layer onto the slab and lifted it off in several ways, and DFT relaxed only the highest point of the lowest one or two, with the height of its centre held and springs that keep its bonds from stretching far, which can raise it. A point whose layer then moved by over 0.8 Å is passed over, so the easiest way in may be lower. It lay 6.6 Å from the slab, and at -0.16 eV against the free molecule in rev-vdW-DF2. So no clear barrier over the gas was seen, but the potential may hide one further in. The layer moved by up to 0.3 Å in that relaxation, so a point further in may lie higher.", "in_rev-vdW-DF2": {"bonded": "Al to 4 Al and 1 Ru; N to 1 Al (×3)", "bonded_on_the_clean_face": "Al to 4 Al and 1 Ru; N to 1 Al (×2)", "bonds_to_the_slab_Å": {"Al1–Al(s)": [2.56, 2.74, 2.76, 3.17], "Al1–Ru(s)": [2.63], "N6–Al(s)": [2.08], "N15–Al(s)": [2.18], "N24–Al(s)": [2.04]}, "own_bonds_Å": {"Al1–N6": 1.97, "C2–N6": 1.47, "N6–C7": 1.48, "Al1–N15": 1.96, "C11–N15": 1.48, "N15–C16": 1.49, "Al1–N24": 1.98, "C20–N24": 1.47, "N24–C25": 1.47}, "bader_charge_e": -0.52, "bader_charges_e": {"Al1": 2.21, "C2": 0.3, "N6": -1.49, "C7": 0.31, "C11": 0.28, "N15": -1.47, "C16": 0.3, "C20": 0.29, "N24": -1.49, "C25": 0.3}, "work_function_eV": {"the_layer_alone": 2.74, "with_it": 2.75}, "to_the_nearest_spectators_Å": ["H23–H(l) 2.04", "H19–O(l) 2.24", "H3–O(l) 2.48"], "structure_Å": "Al1 0.00 0.00 1.57; C2 -1.90 1.90 2.65; H3 -1.26 2.60 2.11; H4 -2.93 2.30 2.58; H5 -1.60 1.88 3.72; N6 -1.83 0.54 2.07; C7 -2.79 -0.28 2.84; H8 -2.43 -0.49 3.86; H9 -3.00 -1.22 2.33; H10 -3.74 0.27 2.90; C11 1.48 2.21 2.56; H12 2.44 2.76 2.53; H13 1.05 2.28 3.58; H14 0.79 2.74 1.89; N15 1.68 0.79 2.18; C16 2.63 0.31 3.21; H17 2.16 0.28 4.21; H18 3.49 1.01 3.25; H19 3.03 -0.67 2.97; C20 1.37 -2.45 2.50; H21 2.23 -1.99 2.00; H22 1.45 -2.31 3.59; H23 1.44 -3.54 2.30; N24 0.10 -1.94 1.97; C25 -0.94 -2.76 2.61; H26 -1.05 -2.52 3.69; H27 -1.91 -2.63 2.12; H28 -0.67 -3.83 2.52; Ru(s) 0.05 0.34 -1.04; Al(s) 0.07 2.60 -0.24; Al(s) 2.27 0.54 0.10; Al(s) -2.21 0.48 0.02; Al(s) 0.06 -1.97 -0.07; H(l) 1.79 -5.48 2.83; O(l) 4.57 -1.74 1.76; O(l) -2.20 4.87 1.81"}, "run_times": ["a search for a fragment's layers with the learned potential PET-MAD (266 atoms): 10,473 s on 16 vCPUs (AMD EPYC).", "anneals by molecular dynamics, and relaxations with a learned potential, and not DFT (168 atoms): 122 s on one shared H100.", "relaxations with a learned potential, and not DFT, 2 runs (168 to 196 atoms): 2 s each on one shared H100.", "rev-vdW-DF2 relaxation of a slab in our DFT code, 8 runs (168 to 196 atoms): 231 to 444 s each on 16 vCPUs (AMD EPYC, Intel Xeon).", "rev-vdW-DF2 single point on a slab in our DFT code, with a search for lower electronic states, 5 runs (168 to 196 atoms): 58 to 954 s each on 16 vCPUs (AMD EPYC).", "a search for a fragment's poses with the learned potential PET-MAD (154 atoms): 1,726 s on 16 vCPUs (AMD EPYC).", "a search for a fragment's poses among spectators with the learned potential PET-MAD (196 atoms): 3,086 s on 16 vCPUs (AMD EPYC).", "r²SCAN+rVV10 single point on a slab in our DFT code, with a search for lower electronic states, 4 runs (168 to 196 atoms): 400 to 657 s each on 16 vCPUs (AMD EPYC, Intel Xeon).", "optB88-vdW single point on a slab in our DFT code, with a search for lower electronic states, 4 runs (168 to 196 atoms): 100 to 266 s each on 16 vCPUs (AMD EPYC, Intel Xeon).", "RPBE single point on a slab in our DFT code, with a search for lower electronic states, 4 runs (168 to 196 atoms): 73 to 195 s each on 16 vCPUs (AMD EPYC, Intel Xeon).", "rev-vdW-DF2 force constants of an adsorbate by finite differences in our DFT code, 5 runs (196 atoms): 874 to 2,774 s each on 16 vCPUs (AMD EPYC, Intel Xeon).", "rev-vdW-DF2 relaxation with a molecule's height held in our DFT code, with the learned potential PET-MAD choosing the steps, 2 runs (196 atoms): 331 to 530 s each on 16 vCPUs (AMD EPYC, Intel Xeon).", "a run of our DFT code that needed more memory, 2 runs (168 to 196 atoms): 261 to 426 s each on 16 vCPUs (AMD EPYC, Intel Xeon).", "rev-vdW-DF2 single point on a slab in our DFT code, with a search for lower electronic states, 2 runs (168 to 196 atoms): 253 to 463 s each on 32 vCPUs (AMD EPYC)."]}